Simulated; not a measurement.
{"formula": "MgRh3O6", "space_group": "P2/m", "property": "plasma frequency and Fermi velocity", "method": {"name": "r²SCAN", "program": "The DFT code and BoltzTraP2 26.3.1", "known_error": "In our tests on 28 metals, its plasma frequencies missed the measured ones by 13% in the median and were mostly too high, most of all in the magnets Fe and FeSn, at 1.7 and 2.6 times the measured."}, "notes": ["BoltzTraP2 interpolated the bands from 1328 irreducible k-points. The sums over the Fermi surface are at 300 K, without spin–orbit coupling. The plasma frequency is Drude's, unscreened. All electrons are taken to have one mean free path λ, which isn't calculated. Correlations that make electrons heavier are left out.", "These are the figures of the magnetic order that is given, and can change much with that order.", "The remaining notes are on the crystal's structure and ground state.", "Without a U, r²SCAN can turn an insulating oxide or halide with moments into a metal.", "r²SCAN can give a metal moments that are too large, or that the real one lacks, and can choose the wrong order."], "structure": {"cell": {"a": 6.056, "b": 3.074, "c": 6.189, "beta": 109.08}, "sites": [["Mg", "1a", 0, 0, 0], ["Rh", "1e", 0.5, 0.5, 0], ["Rh", "1f", 0, 0.5, 0.5], ["Rh", "1g", 0.5, 0, 0.5], ["O", "2m", 0.1846, 0, 0.4711], ["O", "2m", 0.4154, 0, 0.1674], ["O", "2n", 0.1404, 0.5, 0.8455]], "relaxed_in": "r²SCAN", "starting_structure": "a calculated one from the Alexandria database"}, "values": {"plasma_frequency_eV": 2.36, "rms_fermi_velocity_1e5_m_per_s": 2.49, "resistivity_times_mean_free_path_1e-16_ohm_m2": 27.9, "lowest_plasma_frequency_eV": 1.34, "highest_plasma_frequency_eV": 3.47, "resistivity_times_mean_free_path_along_best_axis_1e-16_ohm_m2": 18.5, "resistivity_times_mean_free_path_along_worst_axis_1e-16_ohm_m2": 45.9, "spin_polarisation_of_current_percent": -7}, "ground_state": {"method": "r²SCAN", "program": "dft", "energy_above_hull_meV_per_atom": 73, "magnetic_order": "ferrimagnetic"}, "notes_on_the_results": {"notes": ["The plasma frequency is 3.47 eV along b, 1.68 at 8° from the normal to the bc plane and 1.34 at 8° from c, with a root mean square of 2.36.", "The resistivity times λ is 18.5 × 10⁻¹⁶ Ω m² along b, 31.6 at 10° from the normal to the bc plane and 45.9 at 10° from c, with a harmonic mean of 27.9.", "The mean plasma frequency is 1.60 eV for the majority spin and 1.73 eV for the minority spin, which add in squares. In these sums the two spins have 0.03 and 0.34 states per eV and atom, with root-mean-square velocities of 5.80 and 1.91 × 10⁵ m/s. With one relaxation time, the current's spin polarisation is 7%, in favour of the minority spin."]}, "run_times": {"this_property": ["r²SCAN single point with band energies, 6 runs (10 atoms, 784 k-points, spin-polarised): from 20 s (bands at 664 k-points) to 26 s (bands at 320 k-points) on 16 vCPUs, summing to 2.4 min.", "BoltzTraP2, band interpolation and Boltzmann transport, 3 runs (10 atoms): from 8 s (12 bands, 192 irreducible k-points) to 16 s (11 bands, 1,328 irreducible k-points) on 4 vCPUs (AMD EPYC), summing to 34 s.", "Together these used 40 vCPU-minutes."]}}